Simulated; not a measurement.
{"step": "HfNCl3* → HfNCl2* + Cl*", "face": "HfN(100)", "about": "Part of a network of reactions for the thermal atomic layer deposition of HfN on itself. The slab was cut from the crystal at rev-vdW-DF2's lattice (a = 4.529 Å), and is 6.9 Å thick, with its lowest 50% of atoms held and Hf and N outermost. In rev-vdW-DF2 it had the lowest surface energy of 6 endings with the film's own formula, of 6 low-index faces that aren't polar, each in its smallest cell. In rev-vdW-DF2's tests of this slab with Cl, CO and an adatom, a finer k-mesh than the energies' moved an energy of adsorption by up to 0.02 eV (1.1%), a wider cell (where the site was the same) by 0.01 eV (0.6%), and more held layers by 0.07 eV (3.0%), where the percentages are of those energies' mean size. Its low work function can bring the program's warning of density in the vacuum, but 7.5 Å more vacuum moved the energies of NH₃, NH₂ and Br by at most 0.001 eV (0.1% of their binding). Vibrations are taken on a rigid slab, so by the reduced mass the stretch of a bond to one of its N, other than H's, can be a quarter or more too low.", "method": "Plane-wave PAW DFT in our DFT code. rev-vdW-DF2 made the structures and vibrations, from starts that learned potentials proposed, and r²SCAN+rVV10, optB88-vdW and RPBE are single points on those structures. optB88-vdW is close kin to rev-vdW-DF2, so their agreement shows little, and RPBE has no dispersion, so it binds large fragments too weakly. A star marks what is adsorbed. Each fragment is alone in its cell on a clean face, where a film that grows is crowded and rough. Energies are electronic, with no zero-point energy unless they say so. The slab is Hf40N40, with its lowest 40 atoms held, in a cell of 1.03 nm² by 22.5 Å, with a dipole correction. Its k-mesh is 2×2 shifted for structures and 3×3 for energies, which are extrapolated from a Gaussian smearing of 0.2 eV. Each energy had a search for lower electronic states. rev-vdW-DF2's also tested for a magnet, and the other methods have spin only where it found one. Wavenumbers are with the slab held still, so by the reduced mass the stretch of a bond to one of its atoms is too low, by up to about half where that atom is much the lighter. Reactants and products are each at their lowest found, and apart, from runs that aren't among those timed here. Atoms count as bonded within 1.22 times the sum of their covalent radii plus 0.1 Å, and hollows of different stacking aren't told apart.", "search": "The learned potential PET-MAD began 18 scans and 40 guesses with the bonds half made, and refined the lowest, which it also tried at 24 other places. Another learned potential climbed from 32 copies of the lowest tops. DFT tried 1 of the lowest paths, and a lower one may exist. Moves between sites and conformers are taken to be faster than the step. One calculator jumped between all these structures, which is the likely cause of any warning on its trajectory's energy.", "known_errors": ["Against 15 barriers of small molecules on Ru, Rh, Ir and NiAl, derived from measurements (three are those of functionals that match molecular beams, one of them RPBE), the mean absolute error was 0.41 eV (46% of the mean size) in rev-vdW-DF2, 0.50 (55%) in r²SCAN+rVV10, 0.35 (39%) in optB88-vdW and 0.16 (18%) in RPBE. On average rev-vdW-DF2 put the 7 from the gas 0.56 eV (77%) too low, the 5 splittings on the surface 0.29 eV (31%) too low and the 3 recombinations 0.28 eV (22%) too high. In rev-vdW-DF2, 29 differences between them of over 0.2 eV (0.87 on average) were 58% off, and 86% had the right sign. So rev-vdW-DF2 missed our pass mark (0.2 eV and 25%, with differences under 50% off and 85% right in sign). RPBE met it. Trends between faces are barely tested. No measured case had a halogen, a precursor or a large ligand, or was on Mo or a silicide.", "In all 26 whole reactions that were checked against tabulated enthalpies (of metal halides, carbonyls and RuO₄), all four methods put the way from the gaseous precursor to the film too far uphill, by a mean 1.6 to 1.9 eV a molecule (47% to 57% of the mean size). Their spread doesn't show this error, and how it's shared among the steps is unknown.", "A random 162 steps were searched again on PET-MAD alone, about three times as hard and from another seed. In rev-vdW-DF2 its top was over 0.1 eV lower (about 14% of a typical barrier) in 24, and that much higher in 11. Only 10 of the lower ones were converged saddles that lead to the products, and those were at most 0.5 eV lower.", "As a test of the program alone, VASP made r²SCAN+rVV10 single points on the same structures for 1099 steps of smaller fragments without spin. Its barriers differed from our DFT code's by a mean 0.004 eV (0.6% of their mean size), and by at most 0.03."], "outcome": "The top is a saddle that was converged on DFT's forces, with a negative curvature along its mode. DFT relaxations from its two sides gave the structures before and after it. Those could stop at 0.05 eV/Å, so either may be a shelf and no true minimum.", "top_above_the_reactants_eV": {"rev-vdW-DF2": 0.62, "r²SCAN+rVV10": 0.69, "optB88-vdW": 0.61, "RPBE": 0.58, "range": "0.11 eV, 18% of their mean size (0.08 eV without RPBE)"}, "reaction_energy_eV": {"rev-vdW-DF2": 0.38, "r²SCAN+rVV10": 0.43, "optB88-vdW": 0.38, "RPBE": 0.18, "range": "0.25 eV, 73% of their mean size (0.05 eV without RPBE)", "signs": "agree"}, "rates": {"about": "By transition-state theory, at kT/h over the highest in free energy of the top and the two sides, with no tunnelling, diffusion or count of equivalent paths. Where two fragments meet, a constant is per site, and is to be multiplied by both coverages. The adsorbate's atoms vibrate harmonically on a rigid slab, with imaginary modes and those under 50 cm⁻¹ raised to that, which understates the entropy of what is loosely bound.", "°C": [200, 300, 400], "forward": {"rev-vdW-DF2_zero_point_change_to_the_top_eV": -0.01, "rev-vdW-DF2_prefactor_over_the_top_at_300_°C_per_s": "4.8e+12", "log10_rate_constant_per_s": {"rev-vdW-DF2": [6.2, 7.4, 8.2], "r²SCAN+rVV10": [5.4, 6.7, 7.6], "optB88-vdW": [6.3, 7.4, 8.2], "RPBE": [6.7, 7.7, 8.5], "range": [1.3, 1.0, 0.9], "range_without_RPBE": [0.9, 0.7, 0.6]}}, "backward": {"rev-vdW-DF2_zero_point_change_to_the_top_eV": 0.0, "rev-vdW-DF2_prefactor_over_the_top_at_300_°C_per_s": "1.1e+12", "log10_rate_constant_per_s": {"rev-vdW-DF2": [9.6, 10.0, 10.3], "r²SCAN+rVV10": [9.2, 9.7, 10.0], "optB88-vdW": [9.6, 10.0, 10.3], "RPBE": [7.8, 8.6, 9.1], "range": [1.8, 1.4, 1.2], "range_without_RPBE": [0.4, 0.3, 0.3]}}}, "in_rev-vdW-DF2": {"apart": {"HfNCl3*": "Hf to 4 Hf and 1 N; Cl to 1 Hf (×3); N to 1 Hf", "HfNCl2*": "Hf to 4 Hf and 1 N; Cl to 1 Hf (×2); N to 1 Hf", "Cl*": "Cl to 1 Hf"}, "along_the_path": {"before": {"eV_against_the_top_on_the_structures_mesh": -0.61, "parting_Hf1–Cl4_Å": 2.71, "bonded": "Hf to 4 Hf and 1 N; Cl to 1 Hf (×3); N to 1 Hf"}, "top": {"eV_against_the_top_on_the_structures_mesh": 0.0, "parting_Hf1–Cl4_Å": 4.16, "bonded": "Hf to 4 Hf and 1 N; Cl to 1 Hf (×2); Cl to 2 Hf; N to 1 Hf"}, "after": {"eV_against_the_top_on_the_structures_mesh": -0.12, "parting_Hf1–Cl4_Å": 5.17, "bonded": "Hf to 4 Hf and 1 N; Cl to 1 Hf (×3); N to 1 Hf"}}, "at_the_top": {"bonds_to_the_slab_Å": {"Hf1–N(s)": [2.12], "Hf1–Hf(s)": [2.99, 3.24, 3.28, 3.44], "Cl2–Hf(s)": [2.68], "Cl3–Hf(s)": [2.65], "Cl4–Hf(s)": [2.59, 3.06], "N5–Hf(s)": [2.0]}, "own_bonds_Å": {"Hf1–Cl2": 2.5, "Hf1–Cl3": 2.5, "Hf1–N5": 1.86}, "bader_charge_e": -1.57, "bader_charges_e": {"Hf1": 1.93, "Cl2": -0.71, "Cl3": -0.7, "Cl4": -0.72, "N5": -1.37}, "work_function_eV": {"clean": 2.87, "with_it": 3.99}, "d_band_centre_of_the_bonded_atoms_when_clean_eV": 1.44, "largest_move_of_a_slab_atom_Å": 0.31, "wavenumbers_cm-1": "21i 67 82 87 108 120 162 169 177 226 252 277 286 596 772", "structure_Å": "Hf1 0.00 0.00 2.23; Cl2 -1.97 1.49 2.63; Cl3 2.34 -0.79 2.59; Cl4 2.98 2.90 2.32; N5 -0.87 -1.65 2.14; Hf(s) 1.15 2.29 -0.07; Hf(s) 2.15 -0.85 -0.05; Hf(s) -2.01 1.25 -0.04; Hf(s) -1.00 -1.92 0.16; N(s) 0.07 0.20 0.11; Hf(s) 4.10 3.22 0.00"}}, "run_times": ["a search for a fragment's poses with the learned potential PET-MAD (85 atoms): 719 s on 16 vCPUs (Intel Xeon).", "a search for a step's saddles with the learned potential PET-MAD (85 atoms): 444 s on 16 vCPUs (Intel Xeon).", "rev-vdW-DF2 search for a saddle and its ends in our DFT code, with the learned potential PET-MAD choosing the steps (85 atoms): 677 s on 16 vCPUs (Intel Xeon).", "rev-vdW-DF2 relaxation of a slab in our DFT code (80 atoms): 41 s on 16 vCPUs (AMD EPYC).", "rev-vdW-DF2 single point on a slab in our DFT code, with a search for lower electronic states, 3 runs (80 to 85 atoms): 29 to 658 s each on 16 vCPUs (AMD EPYC, Intel Xeon).", "r²SCAN+rVV10 single point on a slab in our DFT code, with a search for lower electronic states, 2 runs (80 to 85 atoms): 399 to 400 s each on 16 vCPUs (Intel Xeon).", "optB88-vdW single point on a slab in our DFT code, with a search for lower electronic states, 2 runs (80 to 85 atoms): 84 to 164 s each on 16 vCPUs (AMD EPYC, Intel Xeon).", "RPBE single point on a slab in our DFT code, with a search for lower electronic states, 2 runs (80 to 85 atoms): 51 to 53 s each on 16 vCPUs (AMD EPYC).", "searches for saddles and their ends with a learned potential, and not DFT (85 atoms): 26 s on one shared H100.", "rev-vdW-DF2 force constants of an adsorbate by finite differences in our DFT code (85 atoms): 627 s on 16 vCPUs (AMD EPYC)."]}